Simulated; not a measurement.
{"formula": "La2ScSn", "space_group": "P4/mmm", "property": "a calculation that gave no result", "of": {"calculation": "magnetocrystalline anisotropy", "settings": {"functional": "r2SCAN", "self-consistent": false}}, "method": {"name": "magnetocrystalline anisotropy, for the crystal as relaxed in r²SCAN", "program": "dft"}, "caution": "The crystal's structure or ground state is in some doubt; see the notes after the results.", "structure": {"cell": {"a": 4.823, "c": 5.022}, "sites": [["La", "2e", 0, 0.5, 0.5], ["Sc", "1a", 0, 0, 0], ["Sn", "1c", 0.5, 0.5, 0]], "relaxed_in": "r²SCAN", "starting_structure": "a calculated one from the Alexandria database"}, "ground_state": {"method": "r²SCAN", "program": "dft", "energy_above_hull_meV_per_atom": 113, "magnetic_order": "antiferromagnetic", "kind_of_order_is_decided_in_this_method": false}, "notes_on_the_results": {"notes": ["The anisotropy is not settled, since the spins' response to spin–orbit coupling could not be solved.", "The remaining notes are on the crystal's structure and ground state.", "The magnetic order is undecided, since the lowest states are too close to rank with confidence. DFT often gives a metal weak moments that the real one lacks, so this one's may not be real."]}, "run_times": {"this_calculation": ["r²SCAN single point with force-theorem magnetic anisotropy, stopped by an error, 2 runs (8 atoms, 216 k-points, spin-polarised): 49 s to 2.1 min each on 16 vCPUs (Intel Xeon)."]}}